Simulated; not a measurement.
{"formula": "FrMnF3", "space_group": "R-3m", "property": "electric field gradients and quadrupole couplings", "method": {"name": "r²SCAN+U (U = 1.7 eV on Mn)", "program": "dft", "known_error": "In our tests on 74 crystals, none a known magnet or with a U, 83 quadrupole couplings lay typically 10% from the measured ones, but small ones can be far off, and in four salts with nearly degenerate d orbitals Fe's Mössbauer splittings were mostly 1.6 to 3 times too large."}, "notes": ["The gradients are for atoms at rest. Vzz is the tensor's principal value of largest size. A coupling is the size of eQVzz/h, for the isotope's tabulated quadrupole moment Q (Stone, IAEA, INDC(NDS)-0833, 2021). A site's number counts its element's sites in the structure's order.", "We haven't compared a gradient at Fr1 and Fr2 with measurement, so the known error doesn't cover it.", "The gradients are those of the magnetic state, whose order, uneven filling of the orbitals or slight distortion can give a site a gradient or an asymmetry that the structure's symmetry forbids. Where it makes a site's atoms differ, the largest is given. An NQR line leaves out the hyperfine field of that order, which would split it.", "The values leave out spin–orbit coupling.", "The remaining notes are on the crystal's structure and ground state.", "Nearly all the compounds of Fr from which the hull is built are copies of like elements' compounds, so a missing competing phase is likelier than usual.", "In our tests on five chlorides and bromides, the gap in r²SCAN with a U was up to 1.5 eV too narrow. We have tested no fluoride, whose gap may be several eV too narrow.", "r²SCAN+U can choose the wrong magnetic order, or give one to a crystal that really has none."], "caution": "The crystal's structure or ground state is in some doubt; see the notes after the results.", "structure": {"cell": {"a": 6.405, "c": 23.445}, "sites": [["Fr", "3a", 0, 0, 0], ["Fr", "6c", 0, 0, 0.213], ["Mn", "3b", 0, 0, 0.5], ["Mn", "6c", 0, 0, 0.3771], ["F", "9e", 0.5, 0, 0], ["F", "18h", 0.1431, 0.8569, 0.5599]], "relaxed_in": "r²SCAN+U (U = 1.7 eV on Mn)", "starting_structure": "a guess, made by putting other elements into another crystal's structure, with its cell estimated from like compounds, by learned potentials and a fit to DFT's volumes"}, "values": {"sites": {"Fr1": {"Vzz_1e21_V_per_m2": 0.054, "asymmetry": 0.0}, "Fr2": {"Vzz_1e21_V_per_m2": 6.85, "asymmetry": 0.0}, "Mn1": {"Vzz_1e21_V_per_m2": -3.25, "asymmetry": 0.0, "Vzz_axis": "along c", "isotope": "55Mn", "quadrupole_coupling_size_MHz": 25.9, "highest_NQR_line_MHz": 7.78}, "Mn2": {"Vzz_1e21_V_per_m2": 0.26, "asymmetry": 0.0, "Vzz_axis": "along c", "isotope": "55Mn", "quadrupole_coupling_size_MHz": 2.05, "highest_NQR_line_MHz": 0.614}, "F1": {"Vzz_1e21_V_per_m2": 7.3, "asymmetry": 0.01}, "F2": {"Vzz_1e21_V_per_m2": -3.61, "asymmetry": 0.27}}}, "ground_state": {"method": "r²SCAN+U", "program": "dft", "energy_above_hull_meV_per_atom": 9, "magnetic_order": "antiferromagnetic"}, "notes_on_the_results": {"notes": ["By Löwdin's projections, Mn1's d orbitals hold 5.22 electrons, and dxy + dx²−y² − (dxz + dyz)/2 − dz² is −0.02, with z along the axis of Vzz; Mn2's d orbitals hold 5.20 electrons, and dxy + dx²−y² − (dxz + dyz)/2 − dz² is 0.00, with z along the axis of Vzz. These counts move charge from anions to cations, so they compare only between sites with like neighbours, and to about 0.03 electron. A positive imbalance makes Vzz more positive, but uneven p orbitals, which aren't counted, often outweigh it.", "The remaining notes are on the crystal's structure and ground state.", "The crystal lies 9 meV per atom above another structure of this formula, one built by analogy with a form of CsMnF₃, in space group P6_3/mmc."]}, "run_times": {"this_property": ["r²SCAN+U single point with electric field gradients (30 atoms, 98 k-points, spin-polarised): 54 s on 16 vCPUs (AMD EPYC).", "r²SCAN+U single point (30 atoms, 98 k-points, spin-polarised): 52 s on 16 vCPUs (AMD EPYC).", "Together these used 28 vCPU-minutes."]}}